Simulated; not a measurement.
{"formula": "FrAgF6", "space_group": "R-3m", "property": "refractive index and optical absorption", "method": {"name": "r²SCAN by independent particles, moved to HSE06's gap, without excitons, local fields, phonons or spin–orbit coupling", "program": "dft", "known_error": "In our tests on 54 crystals with direct gaps over 1.2 eV, it missed the refractive index measured below the gap by 3% on average, while Abbe numbers were about a quarter too high, and absorption near the edge was often only half the measured."}, "notes": ["If this gap lies between the filled and the empty d levels of Ag, excitations within that shell can absorb light far below it.", "The onsets share the error of HSE06's gap. In our one test on a compound with trivalent Cu, Ag or Au, the mixed-valent AgO, HSE06's gap was a few tenths of an eV narrower than the measured one, though it often overstates other metals' gaps between d levels.", "Coordinates of k are in the reciprocal axes of the conventional cell.", "The remaining notes are on the crystal's structure and ground state.", "Nearly all the compounds of Fr from which the hull is built are copies of like elements' compounds, so a missing competing phase is likelier than usual.", "In our tests on oxides and fluorides of Cu or Ag that is beyond divalent, the gap in r²SCAN was typically 45 to 65% narrower than HSE06's, which may itself be too wide.", "With spin–orbit coupling a gap in r²SCAN is usually too narrow, so it needn't be nearer the real one than the gap without."], "caution": "Some of these results are doubtful; see the notes after them.", "values": {"refractive_index_at_long_wavelengths": 1.8, "electronic_permittivity": 3.25, "refractive_index_at_589_nm": 1.88, "refractive_index_at_589_nm_by_polarisation": {"across c": 1.9, "along c": 1.84}, "birefringence_at_long_wavelengths": 0.042, "birefringence_at_589_nm": 0.056, "abbe_number": 13, "onset_of_direct_absorption_at_1_per_μm_eV": 3.83, "onset_above_band_gap_eV": 0.31, "onset_of_direct_absorption_at_10_per_μm_eV": 3.99, "direct_absorption_at_589_nm_per_μm": 0, "efficiency_of_an_ideal_solar_cell_0.5_μm_thick_by_direct_absorption_percent": 0.2}, "structure": {"cell": {"a": 8.049, "c": 8.114}, "sites": [["Fr", "3a", 0, 0, 0], ["Ag", "3b", 0, 0, 0.5], ["F", "18h", 0.11, 0.89, 0.6368]], "relaxed_in": "r²SCAN", "starting_structure": "a guess, made by putting other elements into another crystal's structure, with its cell estimated from like compounds, by learned potentials and a fit to DFT's volumes"}, "ground_state": {"method": "r²SCAN", "program": "dft", "energy_above_hull_meV_per_atom": 0, "magnetic_order": "none"}, "notes_on_the_results": {"notes": ["Every transition is moved up by 1.57 eV, which makes the least direct gap 3.69 eV, as in HSE06. The band gap in HSE06 is 3.53 eV, and without phonons nothing is absorbed between the two.", "The transition across r²SCAN's least direct gap, at the zone-boundary point k = (0.5, 0.5, 0), is forbidden or nearly so: its Kane energy 2|p|²/m is under 0.01 eV. The first transition at that point whose mean Kane energy is 1 eV or more lies 1.44 eV higher.", "The polarisations' onsets lie close together: their spread, from where one reaches 1 per μm to where all do, is 0.03 eV.", "Up to 11 eV, the mean ε₂, smoothed by 0.1 eV, has peaks of 6.0 at 4.7 eV, 7.6 at 5.7 eV and 8.1 at 6.1 eV.", "Spin–orbit coupling, which is left out, narrows the least direct gap by 0.71 eV, and may move the onsets by as much. A solar cell's efficiency could be far from this one.", "In hindsight, the test on AgO probably shows no error of HSE06's."]}, "run_times": {"this_property": ["HSE06 single point with band energies (8 atoms, 80 k-points, bands at 3 k-points): 11 s on 16 vCPUs (AMD EPYC).", "r²SCAN single point with independent-particle optics, 2 runs (8 atoms, 128 k-points): 16 s (1 k-point for the optics, 14 empty bands) and 5.7 min (31 empty bands, k·p interpolation between the k-points) on 4 vCPUs (Intel Xeon).", "Together these used 27 vCPU-minutes."]}}